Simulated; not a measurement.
{"formula": "Mg(H2PO4)2·2H2O", "space_group": "P2_1/c", "property": "infrared spectrum", "method": {"name": "r²SCAN+rVV10, from the harmonic vibrations at Γ and the Born charges, with the response to a field in r²SCAN", "program": "dft", "known_error": "In our tests of r²SCAN on 200 measured infrared and Raman lines of 41 crystals, half of the frequencies were within 1.6% and nine in ten within 7%, soft ones worst, but no intensity was compared with a measurement."}, "notes": ["By symmetry, the optical modes are 30Ag + 30Bg, seen in Raman spectra alone; and 32Au + 31Bu, seen in infrared spectra alone.", "Only a few kinds of bond are examined in naming a mode's motion, so it may also stretch others.", "The lines are at their harmonic, transverse frequencies. Stability away from Γ wasn't calculated. Intensities are areas, averaged over directions and for a mole of the formula as it's written. A relative one has the largest as 100, and is null where symmetry forbids the line. Brackets give the direction of the field that is absorbed. Only the main shares of the kinetic energy are given.", "Harmonic stretches of bonds to H lie several per cent above the real ones.", "The remaining notes are on the crystal's structure and ground state.", "The gap in r²SCAN+rVV10 is typically 20 to 30% too narrow, by our tests."], "caution": "Some of these results are doubtful; see the notes after them.", "values": {"infrared_active_lines": 63, "strongest_line_cm-1": 3048, "its_intensity_km_per_mol": 4899, "total_intensity_km_per_mol": 25352, "highest_polar_longitudinal_frequency_cm-1": 3430, "lines": [{"frequency_cm-1": 78, "symmetry": "Ag", "relative_intensity": null, "raman_active": true, "kinetic_energy": "O 78%, P 20%", "motion": "shifts H₂PO₄ groups"}, {"frequency_cm-1": 84, "symmetry": "Bu (⊥ b)", "relative_intensity": 0, "raman_active": false, "kinetic_energy": "O 92%", "motion": "turns H₂PO₄ groups"}, {"frequency_cm-1": 85, "symmetry": "Au (∥ b)", "relative_intensity": 0, "raman_active": false, "kinetic_energy": "O 83%"}, {"frequency_cm-1": 87, "symmetry": "Bg", "relative_intensity": null, "raman_active": true, "kinetic_energy": "O 74%, P 24%", "motion": "shifts H₂PO₄ groups"}, {"frequency_cm-1": 91, "symmetry": "Ag", "relative_intensity": null, "raman_active": true, "kinetic_energy": "O 71%, P 27%", "motion": "shifts H₂PO₄ groups"}, {"frequency_cm-1": 101, "symmetry": "Bg", "relative_intensity": null, "raman_active": true, "kinetic_energy": "O 90%", "motion": "turns H₂PO₄ groups"}, {"frequency_cm-1": 106, "symmetry": "Bu (⊥ b)", "relative_intensity": 0, "raman_active": false, "kinetic_energy": "O 86%", "motion": "turns H₂PO₄ groups"}, {"frequency_cm-1": 107, "symmetry": "Au (∥ b)", "relative_intensity": 0, "raman_active": false, "kinetic_energy": "O 82%"}, {"frequency_cm-1": 110, "symmetry": "Ag", "relative_intensity": null, "raman_active": true, "kinetic_energy": "O 88%"}, {"frequency_cm-1": 122, "symmetry": "Au (∥ b)", "relative_intensity": 0, "raman_active": false, "kinetic_energy": "O 77%"}, {"frequency_cm-1": 131, "symmetry": "Bg", "relative_intensity": null, "raman_active": true, "kinetic_energy": "O 93%", "motion": "turns H₂PO₄ groups"}, {"frequency_cm-1": 148, "symmetry": "Ag", "relative_intensity": null, "raman_active": true, "kinetic_energy": "O 87%", "motion": "turns H₂PO₄ groups"}, {"frequency_cm-1": 163, "symmetry": "Bu (⊥ b)", "relative_intensity": 1, "raman_active": false, "kinetic_energy": "O 85%"}, {"frequency_cm-1": 165, "symmetry": "Bg", "relative_intensity": null, "raman_active": true, "kinetic_energy": "O 71%, P 26%", "motion": "shifts H₂PO₄ groups"}, {"frequency_cm-1": 168, "symmetry": "Ag", "relative_intensity": null, "raman_active": true, "kinetic_energy": "O 85%"}, {"frequency_cm-1": 181, "symmetry": "Au (∥ b)", "relative_intensity": 0, "raman_active": false, "kinetic_energy": "O 62%, Mg 32%"}, {"frequency_cm-1": 192, "symmetry": "Bu (⊥ b)", "relative_intensity": 0, "raman_active": false, "kinetic_energy": "O 62%, Mg 19%, P 15%"}, {"frequency_cm-1": 195, "symmetry": "Au (∥ b)", "relative_intensity": 0, "raman_active": false, "kinetic_energy": "O 71%, Mg 21%"}, {"frequency_cm-1": 198, "symmetry": "Bg", "relative_intensity": null, "raman_active": true, "kinetic_energy": "O 85%"}, {"frequency_cm-1": 208, "symmetry": "Au (∥ b)", "relative_intensity": 0, "raman_active": false, "kinetic_energy": "O 58%, P 23%, Mg 17%", "motion": "shifts H₂PO₄ groups"}, {"frequency_cm-1": 221, "symmetry": "Ag", "relative_intensity": null, "raman_active": true, "kinetic_energy": "O 80%, P 17%"}, {"frequency_cm-1": 228, "symmetry": "Bu (⊥ b)", "relative_intensity": 2, "raman_active": false, "kinetic_energy": "O 66%, Mg 22%"}, {"frequency_cm-1": 242, "symmetry": "Bg", "relative_intensity": null, "raman_active": true, "kinetic_energy": "O 82%, P 16%"}, {"frequency_cm-1": 251, "symmetry": "Ag", "relative_intensity": null, "raman_active": true, "kinetic_energy": "O 91%", "motion": "shifts H₂O groups"}, {"frequency_cm-1": 259, "symmetry": "Bg", "relative_intensity": null, "raman_active": true, "kinetic_energy": "O 88%", "motion": "shifts H₂O groups"}, {"frequency_cm-1": 263, "symmetry": "Bu (⊥ b)", "relative_intensity": 0, "raman_active": false, "kinetic_energy": "O 75%", "motion": "shifts H₂O groups"}, {"frequency_cm-1": 271, "symmetry": "Au (∥ b)", "relative_intensity": 0, "raman_active": false, "kinetic_energy": "O 82%", "motion": "shifts H₂O groups"}, {"frequency_cm-1": 278, "symmetry": "Bu (⊥ b)", "relative_intensity": 2, "raman_active": false, "kinetic_energy": "O 48%, Mg 45%"}, {"frequency_cm-1": 283, "symmetry": "Au (∥ b)", "relative_intensity": 2, "raman_active": false, "kinetic_energy": "O 65%, Mg 26%"}, {"frequency_cm-1": 300, "symmetry": "Ag", "relative_intensity": null, "raman_active": true, "kinetic_energy": "O 88%"}, {"frequency_cm-1": 303, "symmetry": "Bg", "relative_intensity": null, "raman_active": true, "kinetic_energy": "O 84%"}, {"frequency_cm-1": 311, "symmetry": "Bu (⊥ b)", "relative_intensity": 2, "raman_active": false, "kinetic_energy": "Mg 50%, O 43%", "motion": "stretches Mg–O"}, {"frequency_cm-1": 325, "symmetry": "Ag", "relative_intensity": null, "raman_active": true, "kinetic_energy": "O 89%", "motion": "shifts H₂O groups"}, {"frequency_cm-1": 330, "symmetry": "Au (∥ b)", "relative_intensity": 0, "raman_active": false, "kinetic_energy": "O 54%, Mg 44%"}, {"frequency_cm-1": 342, "symmetry": "Bu (⊥ b)", "relative_intensity": 3, "raman_active": false, "kinetic_energy": "Mg 52%, O 41%", "motion": "stretches Mg–O"}, {"frequency_cm-1": 347, "symmetry": "Au (∥ b)", "relative_intensity": 4, "raman_active": false, "kinetic_energy": "Mg 60%, O 36%", "motion": "stretches Mg–O"}, {"frequency_cm-1": 356, "symmetry": "Bg", "relative_intensity": null, "raman_active": true, "kinetic_energy": "O 94%", "motion": "bends H₂PO₄ groups"}, {"frequency_cm-1": 376, "symmetry": "Bu (⊥ b)", "relative_intensity": 2, "raman_active": false, "kinetic_energy": "O 89%", "motion": "bends H₂PO₄ groups"}, {"frequency_cm-1": 377, "symmetry": "Ag", "relative_intensity": null, "raman_active": true, "kinetic_energy": "O 90%", "motion": "bends H₂PO₄ groups"}, {"frequency_cm-1": 378, "symmetry": "Au (∥ b)", "relative_intensity": 0, "raman_active": false, "kinetic_energy": "O 85%", "motion": "bends H₂PO₄ groups"}, {"frequency_cm-1": 391, "symmetry": "Bg", "relative_intensity": null, "raman_active": true, "kinetic_energy": "O 88%"}, {"frequency_cm-1": 403, "symmetry": "Au (∥ b)", "relative_intensity": 2, "raman_active": false, "kinetic_energy": "O 57%, Mg 34%", "motion": "stretches Mg–O"}, {"frequency_cm-1": 403, "symmetry": "Ag", "relative_intensity": null, "raman_active": true, "kinetic_energy": "O 92%", "motion": "bends H₂PO₄ groups"}, {"frequency_cm-1": 409, "symmetry": "Bu (⊥ b)", "relative_intensity": 0, "raman_active": false, "kinetic_energy": "O 84%", "motion": "bends H₂PO₄ groups"}, {"frequency_cm-1": 433, "symmetry": "Bg", "relative_intensity": null, "raman_active": true, "kinetic_energy": "O 83%", "motion": "bends H₂PO₄ groups"}, {"frequency_cm-1": 445, "symmetry": "Bu (⊥ b)", "relative_intensity": 1, "raman_active": false, "kinetic_energy": "O 51%, Mg 40%", "motion": "stretches Mg–O"}, {"frequency_cm-1": 463, "symmetry": "Au (∥ b)", "relative_intensity": 0, "raman_active": false, "kinetic_energy": "O 69%, Mg 18%", "motion": "stretches Mg–O"}, {"frequency_cm-1": 489, "symmetry": "Bg", "relative_intensity": null, "raman_active": true, "kinetic_energy": "O 69%, P 21%", "motion": "bends H₂PO₄ groups"}, {"frequency_cm-1": 495, "symmetry": "Au (∥ b)", "relative_intensity": 3, "raman_active": false, "kinetic_energy": "O 60%, P 24%", "motion": "bends H₂PO₄ groups"}, {"frequency_cm-1": 497, "symmetry": "Bu (⊥ b)", "relative_intensity": 9, "raman_active": false, "kinetic_energy": "O 59%, P 20%, H 17%", "motion": "bends H₂PO₄ groups"}, {"frequency_cm-1": 504, "symmetry": "Ag", "relative_intensity": null, "raman_active": true, "kinetic_energy": "O 70%, P 26%", "motion": "bends H₂PO₄ groups"}, {"frequency_cm-1": 507, "symmetry": "Au (∥ b)", "relative_intensity": 0, "raman_active": false, "kinetic_energy": "O 71%, P 22%", "motion": "bends H₂PO₄ groups"}, {"frequency_cm-1": 513, "symmetry": "Bg", "relative_intensity": null, "raman_active": true, "kinetic_energy": "O 73%, P 19%", "motion": "bends H₂PO₄ groups"}, {"frequency_cm-1": 519, "symmetry": "Ag", "relative_intensity": null, "raman_active": true, "kinetic_energy": "O 70%, P 23%", "motion": "bends H₂PO₄ groups"}, {"frequency_cm-1": 530, "symmetry": "Bu (⊥ b)", "relative_intensity": 5, "raman_active": false, "kinetic_energy": "O 67%, P 20%", "motion": "bends H₂PO₄ groups"}, {"frequency_cm-1": 556, "symmetry": "Au (∥ b)", "relative_intensity": 1, "raman_active": false, "kinetic_energy": "O 74%, P 16%", "motion": "bends H₂PO₄ groups"}, {"frequency_cm-1": 556, "symmetry": "Bg", "relative_intensity": null, "raman_active": true, "kinetic_energy": "O 79%", "motion": "bends H₂PO₄ groups"}, {"frequency_cm-1": 561, "symmetry": "Bu (⊥ b)", "relative_intensity": 1, "raman_active": false, "kinetic_energy": "O 75%, P 15%", "motion": "bends H₂PO₄ groups"}, {"frequency_cm-1": 563, "symmetry": "Ag", "relative_intensity": null, "raman_active": true, "kinetic_energy": "O 72%, P 16%", "motion": "bends H₂PO₄ groups"}, {"frequency_cm-1": 598, "symmetry": "Au (∥ b)", "relative_intensity": 0, "raman_active": false, "kinetic_energy": "H 83%"}, {"frequency_cm-1": 617, "symmetry": "Ag", "relative_intensity": null, "raman_active": true, "kinetic_energy": "H 87%"}, {"frequency_cm-1": 620, "symmetry": "Bu (⊥ b)", "relative_intensity": 0, "raman_active": false, "kinetic_energy": "H 81%", "motion": "turns H₂O groups"}, {"frequency_cm-1": 626, "symmetry": "Bg", "relative_intensity": null, "raman_active": true, "kinetic_energy": "H 83%, O 15%"}, {"frequency_cm-1": 688, "symmetry": "Ag", "relative_intensity": null, "raman_active": true, "kinetic_energy": "H 93%", "motion": "turns H₂O groups"}, {"frequency_cm-1": 695, "symmetry": "Bg", "relative_intensity": null, "raman_active": true, "kinetic_energy": "H 95%", "motion": "turns H₂O groups"}, {"frequency_cm-1": 709, "symmetry": "Au (∥ b)", "relative_intensity": 3, "raman_active": false, "kinetic_energy": "H 88%", "motion": "turns H₂O groups"}, {"frequency_cm-1": 722, "symmetry": "Bu (⊥ b)", "relative_intensity": 1, "raman_active": false, "kinetic_energy": "H 91%", "motion": "turns H₂O groups"}, {"frequency_cm-1": 863, "symmetry": "Ag", "relative_intensity": null, "raman_active": true, "kinetic_energy": "H 64%, O 32%", "motion": "bends H₂PO₄ groups"}, {"frequency_cm-1": 868, "symmetry": "Au (∥ b)", "relative_intensity": 5, "raman_active": false, "kinetic_energy": "H 94%", "motion": "bends H₂PO₄ groups"}, {"frequency_cm-1": 874, "symmetry": "Bu (⊥ b)", "relative_intensity": 2, "raman_active": false, "kinetic_energy": "H 54%, O 41%"}, {"frequency_cm-1": 876, "symmetry": "Bg", "relative_intensity": null, "raman_active": true, "kinetic_energy": "H 58%, O 38%"}, {"frequency_cm-1": 883, "symmetry": "Bu (⊥ b)", "relative_intensity": 6, "raman_active": false, "kinetic_energy": "H 73%, O 23%"}, {"frequency_cm-1": 891, "symmetry": "Au (∥ b)", "relative_intensity": 3, "raman_active": false, "kinetic_energy": "O 78%", "motion": "stretches P–O symmetrically"}, {"frequency_cm-1": 905, "symmetry": "Ag", "relative_intensity": null, "raman_active": true, "kinetic_energy": "H 47%, O 47%"}, {"frequency_cm-1": 905, "symmetry": "Bg", "relative_intensity": null, "raman_active": true, "kinetic_energy": "O 48%, H 44%"}, {"frequency_cm-1": 931, "symmetry": "Au (∥ b)", "relative_intensity": 0, "raman_active": false, "kinetic_energy": "H 88%", "motion": "turns H₂O groups"}, {"frequency_cm-1": 935, "symmetry": "Bu (⊥ b)", "relative_intensity": 4, "raman_active": false, "kinetic_energy": "H 79%"}, {"frequency_cm-1": 950, "symmetry": "Bu (⊥ b)", "relative_intensity": 16, "raman_active": false, "kinetic_energy": "O 53%, P 26%, H 21%", "motion": "stretches P–O antisymmetrically"}, {"frequency_cm-1": 953, "symmetry": "Ag", "relative_intensity": null, "raman_active": true, "kinetic_energy": "O 38%, H 35%, P 27%", "motion": "stretches P–O antisymmetrically"}, {"frequency_cm-1": 955, "symmetry": "Au (∥ b)", "relative_intensity": 0, "raman_active": false, "kinetic_energy": "O 36%, H 35%, P 28%", "motion": "stretches P–O antisymmetrically"}, {"frequency_cm-1": 959, "symmetry": "Bu (⊥ b)", "relative_intensity": 8, "raman_active": false, "kinetic_energy": "H 57%, O 29%"}, {"frequency_cm-1": 970, "symmetry": "Bg", "relative_intensity": null, "raman_active": true, "kinetic_energy": "H 89%", "motion": "turns H₂O groups"}, {"frequency_cm-1": 971, "symmetry": "Ag", "relative_intensity": null, "raman_active": true, "kinetic_energy": "H 63%, O 25%", "motion": "turns H₂O groups"}, {"frequency_cm-1": 976, "symmetry": "Bg", "relative_intensity": null, "raman_active": true, "kinetic_energy": "H 47%, O 31%, P 22%"}, {"frequency_cm-1": 982, "symmetry": "Bg", "relative_intensity": null, "raman_active": true, "kinetic_energy": "H 45%, O 38%, P 17%"}, {"frequency_cm-1": 988, "symmetry": "Au (∥ b)", "relative_intensity": 0, "raman_active": false, "kinetic_energy": "H 56%, O 30%"}, {"frequency_cm-1": 990, "symmetry": "Ag", "relative_intensity": null, "raman_active": true, "kinetic_energy": "H 78%, O 18%"}, {"frequency_cm-1": 1049, "symmetry": "Bu (⊥ b)", "relative_intensity": 25, "raman_active": false, "kinetic_energy": "O 63%, P 23%", "motion": "stretches P–O symmetrically"}, {"frequency_cm-1": 1059, "symmetry": "Ag", "relative_intensity": null, "raman_active": true, "kinetic_energy": "O 60%, P 23%, H 17%", "motion": "stretches P–O symmetrically"}, {"frequency_cm-1": 1084, "symmetry": "Au (∥ b)", "relative_intensity": 17, "raman_active": false, "kinetic_energy": "O 61%, P 30%", "motion": "stretches P–O"}, {"frequency_cm-1": 1110, "symmetry": "Au (∥ b)", "relative_intensity": 0, "raman_active": false, "kinetic_energy": "O 49%, H 30%, P 21%", "motion": "stretches P–O antisymmetrically"}, {"frequency_cm-1": 1113, "symmetry": "Bg", "relative_intensity": null, "raman_active": true, "kinetic_energy": "O 53%, P 25%, H 22%", "motion": "stretches P–O symmetrically"}, {"frequency_cm-1": 1123, "symmetry": "Bg", "relative_intensity": null, "raman_active": true, "kinetic_energy": "O 44%, H 37%, P 19%", "motion": "stretches P–O antisymmetrically"}, {"frequency_cm-1": 1132, "symmetry": "Ag", "relative_intensity": null, "raman_active": true, "kinetic_energy": "O 54%, P 44%", "motion": "stretches P–O antisymmetrically"}, {"frequency_cm-1": 1153, "symmetry": "Bu (⊥ b)", "relative_intensity": 12, "raman_active": false, "kinetic_energy": "O 51%, P 43%", "motion": "stretches P–O antisymmetrically"}, {"frequency_cm-1": 1202, "symmetry": "Au (∥ b)", "relative_intensity": 0, "raman_active": false, "kinetic_energy": "H 86%", "motion": "bends H₂PO₄ groups"}, {"frequency_cm-1": 1205, "symmetry": "Bu (⊥ b)", "relative_intensity": 2, "raman_active": false, "kinetic_energy": "H 81%, O 18%", "motion": "bends H₂PO₄ groups"}, {"frequency_cm-1": 1206, "symmetry": "Ag", "relative_intensity": null, "raman_active": true, "kinetic_energy": "H 88%", "motion": "bends H₂PO₄ groups"}, {"frequency_cm-1": 1211, "symmetry": "Bu (⊥ b)", "relative_intensity": 7, "raman_active": false, "kinetic_energy": "H 84%", "motion": "bends H₂PO₄ groups"}, {"frequency_cm-1": 1213, "symmetry": "Bg", "relative_intensity": null, "raman_active": true, "kinetic_energy": "H 78%", "motion": "bends H₂PO₄ groups"}, {"frequency_cm-1": 1215, "symmetry": "Ag", "relative_intensity": null, "raman_active": true, "kinetic_energy": "H 78%, O 15%", "motion": "bends H₂PO₄ groups"}, {"frequency_cm-1": 1282, "symmetry": "Au (∥ b)", "relative_intensity": 13, "raman_active": false, "kinetic_energy": "H 61%, P 20%, O 19%", "motion": "bends H₂PO₄ groups"}, {"frequency_cm-1": 1329, "symmetry": "Bg", "relative_intensity": null, "raman_active": true, "kinetic_energy": "H 53%, O 24%, P 23%", "motion": "bends H₂PO₄ groups"}, {"frequency_cm-1": 1676, "symmetry": "Bg", "relative_intensity": null, "raman_active": true, "kinetic_energy": "H 93%", "motion": "bends H₂O groups"}, {"frequency_cm-1": 1680, "symmetry": "Ag", "relative_intensity": null, "raman_active": true, "kinetic_energy": "H 93%", "motion": "bends H₂O groups"}, {"frequency_cm-1": 1682, "symmetry": "Bu (⊥ b)", "relative_intensity": 10, "raman_active": false, "kinetic_energy": "H 93%", "motion": "bends H₂O groups"}, {"frequency_cm-1": 1683, "symmetry": "Au (∥ b)", "relative_intensity": 2, "raman_active": false, "kinetic_energy": "H 93%", "motion": "bends H₂O groups"}, {"frequency_cm-1": 2945, "symmetry": "Bu (⊥ b)", "relative_intensity": 85, "raman_active": false, "kinetic_energy": "H 94%", "motion": "stretches O–H"}, {"frequency_cm-1": 2946, "symmetry": "Ag", "relative_intensity": null, "raman_active": true, "kinetic_energy": "H 94%", "motion": "stretches O–H"}, {"frequency_cm-1": 2980, "symmetry": "Au (∥ b)", "relative_intensity": 38, "raman_active": false, "kinetic_energy": "H 93%", "motion": "stretches O–H"}, {"frequency_cm-1": 3002, "symmetry": "Bg", "relative_intensity": null, "raman_active": true, "kinetic_energy": "H 93%", "motion": "stretches O–H"}, {"frequency_cm-1": 3045, "symmetry": "Ag", "relative_intensity": null, "raman_active": true, "kinetic_energy": "H 94%", "motion": "stretches O–H"}, {"frequency_cm-1": 3048, "symmetry": "Bu (⊥ b)", "relative_intensity": 100, "raman_active": false, "kinetic_energy": "H 94%", "motion": "stretches O–H"}, {"frequency_cm-1": 3075, "symmetry": "Bg", "relative_intensity": null, "raman_active": true, "kinetic_energy": "H 94%", "motion": "stretches O–H"}, {"frequency_cm-1": 3106, "symmetry": "Au (∥ b)", "relative_intensity": 1, "raman_active": false, "kinetic_energy": "H 94%", "motion": "stretches O–H"}, {"frequency_cm-1": 3183, "symmetry": "Ag", "relative_intensity": null, "raman_active": true, "kinetic_energy": "H 93%", "motion": "stretches O–H"}, {"frequency_cm-1": 3194, "symmetry": "Bg", "relative_intensity": null, "raman_active": true, "kinetic_energy": "H 93%", "motion": "stretches O–H"}, {"frequency_cm-1": 3196, "symmetry": "Au (∥ b)", "relative_intensity": 45, "raman_active": false, "kinetic_energy": "H 93%", "motion": "stretches O–H"}, {"frequency_cm-1": 3239, "symmetry": "Bu (⊥ b)", "relative_intensity": 27, "raman_active": false, "kinetic_energy": "H 94%", "motion": "stretches O–H"}, {"frequency_cm-1": 3388, "symmetry": "Au (∥ b)", "relative_intensity": 15, "raman_active": false, "kinetic_energy": "H 95%", "motion": "stretches O–H"}, {"frequency_cm-1": 3390, "symmetry": "Ag", "relative_intensity": null, "raman_active": true, "kinetic_energy": "H 95%", "motion": "stretches O–H"}, {"frequency_cm-1": 3405, "symmetry": "Bu (⊥ b)", "relative_intensity": 24, "raman_active": false, "kinetic_energy": "H 94%", "motion": "stretches O–H"}, {"frequency_cm-1": 3406, "symmetry": "Bg", "relative_intensity": null, "raman_active": true, "kinetic_energy": "H 95%", "motion": "stretches O–H"}]}, "structure": {"cell": {"a": 5.225, "b": 9.89, "c": 8.53, "beta": 123.78}, "sites": [["Mg", "2a", 0, 0, 0], ["H", "4e", 0.1164, 0.2182, 0.5046], ["H", "4e", 0.4021, 0.5759, 0.3361], ["H", "4e", 0.4153, 0.0465, 0.7287], ["H", "4e", 0.4659, 0.6125, 0.1055], ["P", "4e", 0.1019, 0.714, 0.8425], ["O", "4e", 0.0069, 0.163, 0.8519], ["O", "4e", 0.1288, 0.1614, 0.6063], ["O", "4e", 0.1246, 0.6336, 0.3622], ["O", "4e", 0.4229, 0.6471, 0.9834], ["O", "4e", 0.4681, 0.0355, 0.2036]], "relaxed_in": "r²SCAN+rVV10", "starting_structure": "a calculated one from the Materials Project"}, "ground_state": {"method": "r²SCAN+rVV10", "program": "dft", "energy_above_hull_meV_per_atom": 0, "magnetic_order": "none"}, "notes_on_the_results": {"notes": ["The second strongest line, at 2945 cm⁻¹, is 85% as strong as the strongest, so a small error could make them change places.", "The Born charges, as means over directions and each element's atoms, are 2.21 for Mg, 0.72 for H, 3.28 for P and −1.45 for O. A line's dipole needn't follow from the mean Born charges, since their principal values run from 0.30 to 1.62 for H and from −2.40 to −0.79 for O."]}, "run_times": {"this_property": ["r²SCAN+rVV10 finite-difference Γ-point phonons with their ground state (42 atoms, 36 k-points): 8.3 min on 16 vCPUs (Intel Xeon).", "r²SCAN DFPT permittivity and Born charges with their ground state (42 atoms, 36 k-points, further k-points of its own for the field's response): 24 s on 16 vCPUs (Intel Xeon).", "Together these used 2.3 vCPU-hours."]}}